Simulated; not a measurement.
{"material": "monolayer arsenene on Sb(01-12)", "family": "contacts to monolayer semiconductors", "design": {"channel": "arsenene", "contact": "Sb", "face": "(01-12)"}, "system": "monolayer arsenene on Sb(01-12)", "channel": "arsenene", "contact": "Sb", "contact_structure": "arsenic type", "contact_face": "(01-12)", "method": "One unstrained sheet on a slab of the contact, relaxed in r²SCAN+rVV10 by our DFT code, with 0.1 eV of Gaussian smearing, from a structure that the learned potential PET-MAD had chosen and relaxed. The Fermi level and the electrostatic potential are from r²SCAN+rVV10 single points in our DFT code. The work of separation is from r²SCAN+rVV10 single points on the whole and its two parts, in our DFT code. The free sheet's HSE06 band edges, from our DFT code, with corrections for spin–orbit coupling and the k-mesh from r²SCAN+rVV10 in VASP 6.6.1 (our patched build), are placed by the electrostatic potential at the sheet's innermost atoms. The values are the cells' weighted mean.", "check_against_measurements": {"summary": "Against published spectra of 18 monolayers on clean conductors (such as those of Bruix et al.), hole barriers were 0.20 eV off (root mean square, and 0.64 at worst), and the change from one channel to another 0.13 eV off, while three monolayer transistors' electron barriers (Xing et al. and Liu et al.) were 0.16 to 0.63 eV under the calculated ones. The change from one contact to another is much less sure: in those spectra it was 0.23 eV off, no better than predicting no change (0.20), and in devices, mostly of thicker flakes that were calculated as one sheet, it was 0.34 eV off against 0.42, a gain that rests on one laboratory's series, with only 5 of 14 large calculated changes measured at half their size or more. One more measured contact gave no result, as its relaxation didn't settle. A later comparison, with one spectrum each of MoSSe, WSSe, PtTe₂, phosphorene, arsenene and PbI₂ (such as that of Sakano et al.), was worse: their hole barriers were 0.38 eV off (0.73 for phosphorene), and a change of channel 0.41 eV, against 0.73 for predicting none. Beyond those, only the dichalcogenides of Mo and W, PtSe₂, InSe and GaSe were compared. The other properties, the metallic compounds and most of the other contacts weren't.", "properties": {"electron barrier": {"bar": "missed, with an error of 0.23 eV in a change of contact in spectra, against 0.20 for predicting no change, though it met the bar in devices and, over all the spectra, for a change of channel", "least_change_taken_as_resolved": "0.45 eV"}, "hole barrier": {"bar": "missed, with an error of 0.23 eV in a change of contact in spectra, against 0.20 for predicting no change, though it met the bar in devices and, over all the spectra, for a change of channel", "least_change_taken_as_resolved": "0.45 eV"}}, "failed": {"a barrier's change between two contacts, against spectra": "an error in a change of 0.23 eV, against a bar of 0.40 and 0.20 for predicting no change, though it beat that against devices"}}, "limits": "This is an ideal, clean and static contact to an undoped sheet, unlike a metal that is evaporated straight onto one. The free sheet's edges are moved rigidly, which leaves out the contact's screening of the gap and the mixing of their states. Barriers read from transistors can be far lower. Only pure Fe, Co and Ni have spin, and no charge density wave is looked for, though a contact's free top layer can relax into one. The sheet can shift one thin slab's work function by up to about 0.3 eV.", "definitions": "The electron barrier is the sheet's conduction edge less the Fermi level, and the hole barrier the Fermi level less its valence edge. The spacing is between the two facing planes of atoms. The work of separation parts the two without letting either relax.", "free_sheet": {"structure": "buckled honeycomb", "lattice_A": [3.559, 3.559], "ionisation_energy_eV": 5.683, "electron_affinity_eV": 3.578}, "values": {"electron_barrier_eV": 0.699, "hole_barrier_eV": 1.405, "work_function_of_slab_underside_eV": 4.207, "vacuum_level_change_on_adding_sheet_eV": 0.086, "rigid_work_of_separation_J_per_m2": 0.357, "spacing_between_outer_planes_A": 3.234}, "cells": [{"contact_thickness": "8 planes", "contact_strains": [0.0125, -0.0175], "area_A2": 175.55, "weight": 0.5, "values": {"electron_barrier_eV": 0.523, "hole_barrier_eV": 1.582, "work_function_of_slab_underside_eV": 4.073, "vacuum_level_change_on_adding_sheet_eV": 0.05, "rigid_work_of_separation_J_per_m2": 0.347, "spacing_between_outer_planes_A": 3.2}, "largest_force_eV_per_A": 0.003, "structure_from_learned_potential": {"cell_A": [[-3.559, 12.33, 0.0], [-14.238, 0.0, 0.0], [0.0, 0.0, 27.95]], "symbols": ["As", "As", "As", "As", "As", "As", "As", "As", "As", "As", "As", "As", "As", "As", "As", "As", "As", "As", "As", "As", "As", "As", "As", "As", "As", "As", "As", "As", "As", "As", "As", "As", "Sb", "Sb", "Sb", "Sb", "Sb", "Sb", "Sb", "Sb", "Sb", "Sb", "Sb", "Sb", "Sb", "Sb", "Sb", "Sb", "Sb", "Sb", "Sb", "Sb", "Sb", "Sb", "Sb", "Sb", "Sb", "Sb", "Sb", "Sb", "Sb", "Sb", "Sb", "Sb", "Sb", "Sb", "Sb", "Sb", "Sb", "Sb", "Sb", "Sb", "Sb", "Sb", "Sb", "Sb", "Sb", "Sb", "Sb", "Sb", "Sb", "Sb", "Sb", "Sb", "Sb", "Sb", "Sb", "Sb", "Sb", "Sb", "Sb", "Sb", "Sb", "Sb", "Sb", "Sb", "Sb", "Sb", "Sb", "Sb", "Sb", "Sb", "Sb", "Sb"], "positions_A": [[-12.15, 0.161, 19.546], [-10.383, 1.178, 20.95], [-13.954, 3.225, 19.548], [-12.166, 4.252, 20.924], [-15.716, 6.305, 19.547], [-13.95, 7.341, 20.94], [-17.503, 9.404, 19.562], [-15.715, 10.434, 20.928], [-8.611, 0.142, 19.562], [-6.825, 1.168, 20.939], [-10.38, 3.224, 19.551], [-8.61, 4.268, 20.929], [-12.172, 6.318, 19.554], [-10.374, 7.349, 20.907], [-13.939, 9.391, 19.552], [-12.16, 10.416, 20.94], [-5.039, 0.152, 19.556], [-3.264, 1.192, 20.93], [-6.834, 3.224, 19.555], [-5.037, 4.259, 20.91], [-8.595, 6.313, 19.53], [-6.827, 7.334, 20.935], [-10.379, 9.417, 19.538], [-8.599, 10.422, 20.935], [-1.487, 0.137, 19.566], [0.301, 1.172, 20.935], [-3.251, 3.237, 19.53], [-1.488, 4.256, 20.939], [-5.051, 6.323, 19.537], [-3.262, 7.333, 20.925], [-6.82, 9.389, 19.554], [-5.05, 10.414, 20.95], [0.172, 0.034, 16.145], [-1.006, 4.15, 16.138], [-5.36, 2.776, 16.145], [-9.703, 1.409, 16.141], [-2.191, 8.258, 16.142], [-6.547, 6.887, 16.137], [-10.895, 5.516, 16.143], [-7.727, 10.998, 16.144], [-12.089, 9.622, 16.14], [-7.814, 4.281, 16.133], [-9.0, 8.393, 16.141], [-13.353, 7.015, 16.133], [-3.459, 5.654, 16.141], [-6.623, 0.168, 16.143], [-14.538, 11.135, 16.14], [-4.65, 9.754, 16.139], [-12.158, 2.91, 16.142], [-2.278, 1.544, 16.137], [-4.95, 9.65, 13.266], [-2.577, 1.43, 13.266], [-6.928, 0.06, 13.266], [-14.838, 11.02, 13.266], [-3.764, 5.54, 13.266], [-8.114, 4.17, 13.266], [-12.464, 2.8, 13.266], [-9.301, 8.28, 13.266], [-13.651, 6.91, 13.266], [-9.393, 1.526, 13.26], [-10.579, 5.636, 13.26], [-14.929, 4.266, 13.26], [-5.042, 2.896, 13.26], [-11.766, 9.746, 13.26], [-16.116, 8.376, 13.26], [-6.229, 7.006, 13.26], [-13.743, 0.156, 13.26], [-7.415, 11.116, 13.26], [-6.341, 6.97, 9.867], [-7.528, 11.081, 9.867], [-11.878, 9.71, 9.867], [-16.228, 8.34, 9.867], [-5.155, 2.86, 9.867], [-9.505, 1.49, 9.867], [-13.855, 0.12, 9.867], [-10.691, 5.6, 9.867], [-15.042, 4.23, 9.867], [-14.343, 11.176, 9.862], [-11.97, 2.956, 9.862], [-2.083, 1.586, 9.862], [-6.433, 0.216, 9.862], [-13.156, 7.066, 9.862], [-3.269, 5.696, 9.862], [-7.619, 4.326, 9.862], [-4.456, 9.806, 9.862], [-8.806, 8.436, 9.862], [-7.732, 4.291, 7.009], [-8.918, 8.401, 7.009], [-13.269, 7.031, 7.009], [-3.381, 5.661, 7.009], [-6.545, 0.181, 7.009], [-14.455, 11.141, 7.009], [-4.568, 9.771, 7.009], [-12.082, 2.921, 7.009], [-2.195, 1.551, 7.009], [-15.734, 8.496, 7.0], [-13.361, 0.276, 7.0], [-7.033, 11.236, 7.0], [-11.383, 9.866, 7.0], [-14.547, 4.386, 7.0], [-4.66, 3.016, 7.0], [-9.01, 1.646, 7.0], [-5.846, 7.126, 7.0], [-10.197, 5.756, 7.0]]}, "structure_after_dft": {"cell_A": [[-3.559, 12.33, 0.0], [-14.238, 0.0, 0.0], [0.0, 0.0, 27.95]], "symbols": ["As", "As", "As", "As", "As", "As", "As", "As", "As", "As", "As", "As", "As", "As", "As", "As", "As", "As", "As", "As", "As", "As", "As", "As", "As", "As", "As", "As", "As", "As", "As", "As", "Sb", "Sb", "Sb", "Sb", "Sb", "Sb", "Sb", "Sb", "Sb", "Sb", "Sb", "Sb", "Sb", "Sb", "Sb", "Sb", "Sb", "Sb", "Sb", "Sb", "Sb", "Sb", "Sb", "Sb", "Sb", "Sb", "Sb", "Sb", "Sb", "Sb", "Sb", "Sb", "Sb", "Sb", "Sb", "Sb", "Sb", "Sb", "Sb", "Sb", "Sb", "Sb", "Sb", "Sb", "Sb", "Sb", "Sb", "Sb", "Sb", "Sb", "Sb", "Sb", "Sb", "Sb", "Sb", "Sb", "Sb", "Sb", "Sb", "Sb", "Sb", "Sb", "Sb", "Sb", "Sb", "Sb", "Sb", "Sb", "Sb", "Sb", "Sb", "Sb"], "positions_A": [[-12.194, 0.163, 19.464], [-10.401, 1.187, 20.83], [-13.975, 3.235, 19.463], [-12.178, 4.231, 20.849], [-15.716, 6.323, 19.461], [-13.968, 7.332, 20.891], [-17.5, 9.414, 19.514], [-15.719, 10.455, 20.872], [-8.623, 0.149, 19.461], [-6.846, 1.143, 20.871], [-10.374, 3.249, 19.473], [-8.621, 4.269, 20.886], [-12.169, 6.317, 19.53], [-10.379, 7.37, 20.866], [-13.964, 9.38, 19.502], [-12.189, 10.437, 20.857], [-5.037, 0.17, 19.493], [-3.27, 1.201, 20.878], [-6.837, 3.22, 19.532], [-5.048, 4.281, 20.862], [-8.627, 6.308, 19.482], [-6.854, 7.355, 20.848], [-10.42, 9.412, 19.464], [-8.614, 10.424, 20.825], [-1.503, 0.13, 19.521], [0.279, 1.192, 20.861], [-3.291, 3.237, 19.468], [-1.511, 4.273, 20.838], [-5.082, 6.325, 19.463], [-3.275, 7.327, 20.831], [-6.828, 9.399, 19.459], [-5.07, 10.398, 20.886], [0.164, 0.03, 16.059], [-1.012, 4.14, 16.056], [-5.379, 2.772, 16.059], [-9.718, 1.401, 16.056], [-2.216, 8.254, 16.057], [-6.548, 6.879, 16.056], [-10.919, 5.514, 16.058], [-7.747, 10.993, 16.056], [-12.09, 9.619, 16.057], [-7.812, 4.293, 16.279], [-8.98, 8.391, 16.292], [-13.356, 7.03, 16.276], [-3.446, 5.647, 16.291], [-6.626, 0.17, 16.282], [-14.52, 11.136, 16.289], [-4.655, 9.764, 16.277], [-12.154, 2.907, 16.287], [-2.266, 1.551, 16.284], [-4.95, 9.65, 13.401], [-2.577, 1.43, 13.401], [-6.928, 0.06, 13.401], [-14.838, 11.02, 13.401], [-3.764, 5.54, 13.401], [-8.114, 4.17, 13.401], [-12.464, 2.8, 13.401], [-9.301, 8.28, 13.401], [-13.651, 6.91, 13.401], [-9.393, 1.526, 13.174], [-10.579, 5.636, 13.174], [-14.929, 4.266, 13.174], [-5.042, 2.896, 13.174], [-11.766, 9.746, 13.174], [-16.116, 8.376, 13.174], [-6.229, 7.006, 13.174], [-13.743, 0.156, 13.174], [-7.415, 11.116, 13.174], [-6.341, 6.97, 9.788], [-7.528, 11.081, 9.788], [-11.878, 9.71, 9.788], [-16.228, 8.34, 9.788], [-5.155, 2.86, 9.788], [-9.505, 1.49, 9.788], [-13.855, 0.12, 9.788], [-10.691, 5.6, 9.788], [-15.042, 4.23, 9.788], [-14.343, 11.176, 10.041], [-11.97, 2.956, 10.041], [-2.083, 1.586, 10.041], [-6.433, 0.216, 10.041], [-13.156, 7.066, 10.041], [-3.269, 5.696, 10.041], [-7.619, 4.326, 10.041], [-4.456, 9.806, 10.041], [-8.806, 8.436, 10.041], [-7.732, 4.291, 7.185], [-8.918, 8.401, 7.185], [-13.269, 7.031, 7.185], [-3.381, 5.661, 7.185], [-6.545, 0.181, 7.185], [-14.455, 11.141, 7.185], [-4.568, 9.771, 7.185], [-12.082, 2.921, 7.185], [-2.195, 1.551, 7.185], [-15.734, 8.496, 6.888], [-13.361, 0.276, 6.888], [-7.033, 11.236, 6.888], [-11.383, 9.866, 6.888], [-14.547, 4.386, 6.888], [-4.66, 3.016, 6.888], [-9.01, 1.646, 6.888], [-5.846, 7.126, 6.888], [-10.197, 5.756, 6.888]]}}, {"contact_thickness": "10 planes", "contact_strains": [0.0125, -0.0175], "area_A2": 175.55, "weight": 0.5, "values": {"electron_barrier_eV": 0.876, "hole_barrier_eV": 1.229, "work_function_of_slab_underside_eV": 4.341, "vacuum_level_change_on_adding_sheet_eV": 0.121, "rigid_work_of_separation_J_per_m2": 0.368, "spacing_between_outer_planes_A": 3.267}, "largest_force_eV_per_A": 0.017, "structure_from_learned_potential": {"cell_A": [[-3.559, 12.33, 0.0], [-14.238, 0.0, 0.0], [0.0, 0.0, 31.015]], "symbols": ["As", "As", "As", "As", "As", "As", "As", "As", "As", "As", "As", "As", "As", "As", "As", "As", "As", "As", "As", "As", "As", "As", "As", "As", "As", "As", "As", "As", "As", "As", "As", "As", "Sb", "Sb", "Sb", "Sb", "Sb", "Sb", "Sb", "Sb", "Sb", "Sb", "Sb", "Sb", "Sb", "Sb", "Sb", "Sb", "Sb", "Sb", "Sb", "Sb", "Sb", "Sb", "Sb", "Sb", "Sb", "Sb", "Sb", "Sb", "Sb", "Sb", "Sb", "Sb", "Sb", "Sb", "Sb", "Sb", "Sb", "Sb", "Sb", "Sb", "Sb", "Sb", "Sb", "Sb", "Sb", "Sb", "Sb", "Sb", "Sb", "Sb", "Sb", "Sb", "Sb", "Sb", "Sb", "Sb", "Sb", "Sb", "Sb", "Sb", "Sb", "Sb", "Sb", "Sb", "Sb", "Sb", "Sb", "Sb", "Sb", "Sb", "Sb", "Sb", "Sb", "Sb", "Sb", "Sb", "Sb", "Sb", "Sb", "Sb", "Sb", "Sb", "Sb", "Sb", "Sb", "Sb", "Sb", "Sb", "Sb", "Sb"], "positions_A": [[-20.746, 10.221, 22.591], [-18.959, 11.243, 23.972], [-22.503, 13.298, 22.608], [-20.746, 14.33, 24.015], [-24.296, 16.397, 22.618], [-22.511, 17.429, 23.985], [-26.086, 19.459, 22.62], [-24.288, 20.491, 23.973], [-17.166, 10.214, 22.608], [-15.404, 11.258, 23.997], [-18.97, 13.316, 22.616], [-17.166, 14.341, 23.964], [-20.74, 16.373, 22.614], [-18.952, 17.401, 23.986], [-22.504, 19.476, 22.585], [-20.737, 20.492, 23.994], [-13.635, 10.221, 22.609], [-11.829, 11.252, 23.951], [-15.395, 13.295, 22.585], [-13.62, 14.318, 23.979], [-17.172, 16.4, 22.584], [-15.393, 17.412, 23.984], [-18.964, 19.461, 22.607], [-17.179, 20.49, 23.984], [-10.048, 10.222, 22.574], [-8.283, 11.239, 23.985], [-11.842, 13.316, 22.577], [-10.058, 14.325, 23.974], [-13.611, 16.382, 22.608], [-11.844, 17.407, 24.009], [-15.388, 19.47, 22.607], [-13.621, 20.516, 23.988], [0.173, 0.016, 19.28], [-1.028, 4.125, 19.268], [-5.366, 2.76, 19.276], [-9.724, 1.394, 19.264], [-2.203, 8.244, 19.274], [-6.561, 6.865, 19.276], [-10.904, 5.504, 19.273], [-7.742, 10.986, 19.267], [-12.089, 9.607, 19.281], [-7.802, 4.275, 19.211], [-8.988, 8.399, 19.21], [-13.335, 7.021, 19.216], [-3.451, 5.658, 19.218], [-6.609, 0.173, 19.224], [-14.524, 11.135, 19.201], [-4.63, 9.76, 19.22], [-12.15, 2.916, 19.225], [-2.266, 1.535, 19.204], [-4.95, 9.65, 16.272], [-2.577, 1.43, 16.272], [-6.928, 0.06, 16.272], [-14.838, 11.02, 16.272], [-3.764, 5.54, 16.272], [-8.114, 4.17, 16.272], [-12.464, 2.8, 16.272], [-9.301, 8.28, 16.272], [-13.651, 6.91, 16.272], [-9.393, 1.526, 16.284], [-10.579, 5.636, 16.284], [-14.929, 4.266, 16.284], [-5.042, 2.896, 16.284], [-11.766, 9.746, 16.284], [-16.116, 8.376, 16.284], [-6.229, 7.006, 16.284], [-13.743, 0.156, 16.284], [-7.415, 11.116, 16.284], [-6.341, 6.97, 13.178], [-7.528, 11.081, 13.178], [-11.878, 9.71, 13.178], [-16.228, 8.34, 13.178], [-5.155, 2.86, 13.178], [-9.505, 1.49, 13.178], [-13.855, 0.12, 13.178], [-10.691, 5.6, 13.178], [-15.042, 4.23, 13.178], [-14.343, 11.176, 13.105], [-11.97, 2.956, 13.105], [-2.083, 1.586, 13.105], [-6.433, 0.216, 13.105], [-13.156, 7.066, 13.105], [-3.269, 5.696, 13.105], [-7.619, 4.326, 13.105], [-4.456, 9.806, 13.105], [-8.806, 8.436, 13.105], [-7.732, 4.291, 9.956], [-8.918, 8.401, 9.956], [-13.269, 7.031, 9.956], [-3.381, 5.661, 9.956], [-6.545, 0.181, 9.956], [-14.455, 11.141, 9.956], [-4.568, 9.771, 9.956], [-12.082, 2.921, 9.956], [-2.195, 1.551, 9.956], [-15.734, 8.496, 9.957], [-13.361, 0.276, 9.957], [-7.033, 11.236, 9.957], [-11.383, 9.866, 9.957], [-14.547, 4.386, 9.957], [-4.66, 3.016, 9.957], [-9.01, 1.646, 9.957], [-5.846, 7.126, 9.957], [-10.197, 5.756, 9.957], [-9.123, 1.611, 7.048], [-10.309, 5.721, 7.048], [-14.66, 4.351, 7.048], [-4.772, 2.981, 7.048], [-11.496, 9.831, 7.048], [-15.846, 8.461, 7.048], [-5.959, 7.091, 7.048], [-13.473, 0.241, 7.048], [-7.145, 11.201, 7.048], [-2.887, 5.816, 7.0], [-4.073, 9.926, 7.0], [-8.424, 8.556, 7.0], [-12.774, 7.186, 7.0], [-1.7, 1.706, 7.0], [-6.051, 0.336, 7.0], [-13.96, 11.296, 7.0], [-7.237, 4.446, 7.0], [-11.588, 3.076, 7.0]]}, "structure_after_dft": {"cell_A": [[-3.559, 12.33, 0.0], [-14.238, 0.0, 0.0], [0.0, 0.0, 31.015]], "symbols": ["As", "As", "As", "As", "As", "As", "As", "As", "As", "As", "As", "As", "As", "As", "As", "As", "As", "As", "As", "As", "As", "As", "As", "As", "As", "As", "As", "As", "As", "As", "As", "As", "Sb", "Sb", "Sb", "Sb", "Sb", "Sb", "Sb", "Sb", "Sb", "Sb", "Sb", "Sb", "Sb", "Sb", "Sb", "Sb", "Sb", "Sb", "Sb", "Sb", "Sb", "Sb", "Sb", "Sb", "Sb", "Sb", "Sb", "Sb", "Sb", "Sb", "Sb", "Sb", "Sb", "Sb", "Sb", "Sb", "Sb", "Sb", "Sb", "Sb", "Sb", "Sb", "Sb", "Sb", "Sb", "Sb", "Sb", "Sb", "Sb", "Sb", "Sb", "Sb", "Sb", "Sb", "Sb", "Sb", "Sb", "Sb", "Sb", "Sb", "Sb", "Sb", "Sb", "Sb", "Sb", "Sb", "Sb", "Sb", "Sb", "Sb", "Sb", "Sb", "Sb", "Sb", "Sb", "Sb", "Sb", "Sb", "Sb", "Sb", "Sb", "Sb", "Sb", "Sb", "Sb", "Sb", "Sb", "Sb", "Sb", "Sb"], "positions_A": [[-20.712, 10.201, 22.515], [-18.93, 11.214, 23.904], [-22.469, 13.29, 22.521], [-20.731, 14.312, 23.952], [-24.272, 16.389, 22.561], [-22.479, 17.425, 23.906], [-26.067, 19.433, 22.567], [-24.262, 20.475, 23.889], [-17.132, 10.218, 22.531], [-15.386, 11.246, 23.945], [-18.944, 13.296, 22.577], [-17.133, 14.334, 23.896], [-20.722, 16.346, 22.544], [-18.931, 17.387, 23.89], [-22.488, 19.459, 22.498], [-20.707, 20.479, 23.881], [-13.61, 10.198, 22.58], [-11.796, 11.239, 23.891], [-15.377, 13.27, 22.521], [-13.597, 14.306, 23.888], [-17.15, 16.378, 22.503], [-15.361, 17.394, 23.882], [-18.925, 19.444, 22.517], [-17.162, 20.457, 23.928], [-10.033, 10.2, 22.504], [-8.256, 11.228, 23.885], [-11.814, 13.291, 22.51], [-10.023, 14.306, 23.887], [-13.577, 16.364, 22.517], [-11.831, 17.38, 23.943], [-15.362, 19.472, 22.548], [-13.593, 20.506, 23.927], [0.164, 0.028, 19.271], [-1.019, 4.141, 19.26], [-5.371, 2.771, 19.27], [-9.718, 1.406, 19.258], [-2.203, 8.259, 19.264], [-6.558, 6.878, 19.265], [-10.906, 5.515, 19.267], [-7.739, 10.999, 19.26], [-12.096, 9.617, 19.27], [-7.806, 4.28, 19.211], [-8.981, 8.402, 19.212], [-13.34, 7.018, 19.217], [-3.441, 5.66, 19.219], [-6.608, 0.171, 19.226], [-14.524, 11.14, 19.207], [-4.635, 9.758, 19.223], [-12.142, 2.916, 19.224], [-2.269, 1.544, 19.207], [-4.95, 9.65, 16.312], [-2.577, 1.43, 16.312], [-6.928, 0.06, 16.312], [-14.838, 11.02, 16.312], [-3.764, 5.54, 16.312], [-8.114, 4.17, 16.312], [-12.464, 2.8, 16.312], [-9.301, 8.28, 16.312], [-13.651, 6.91, 16.312], [-9.393, 1.526, 16.325], [-10.579, 5.636, 16.325], [-14.929, 4.266, 16.325], [-5.042, 2.896, 16.325], [-11.766, 9.746, 16.325], [-16.116, 8.376, 16.325], [-6.229, 7.006, 16.325], [-13.743, 0.156, 16.325], [-7.415, 11.116, 16.325], [-6.341, 6.97, 13.175], [-7.528, 11.081, 13.175], [-11.878, 9.71, 13.175], [-16.228, 8.34, 13.175], [-5.155, 2.86, 13.175], [-9.505, 1.49, 13.175], [-13.855, 0.12, 13.175], [-10.691, 5.6, 13.175], [-15.042, 4.23, 13.175], [-14.343, 11.176, 13.091], [-11.97, 2.956, 13.091], [-2.083, 1.586, 13.091], [-6.433, 0.216, 13.091], [-13.156, 7.066, 13.091], [-3.269, 5.696, 13.091], [-7.619, 4.326, 13.091], [-4.456, 9.806, 13.091], [-8.806, 8.436, 13.091], [-7.732, 4.291, 9.988], [-8.918, 8.401, 9.988], [-13.269, 7.031, 9.988], [-3.381, 5.661, 9.988], [-6.545, 0.181, 9.988], [-14.455, 11.141, 9.988], [-4.568, 9.771, 9.988], [-12.082, 2.921, 9.988], [-2.195, 1.551, 9.988], [-15.734, 8.496, 10.015], [-13.361, 0.276, 10.015], [-7.033, 11.236, 10.015], [-11.383, 9.866, 10.015], [-14.547, 4.386, 10.015], [-4.66, 3.016, 10.015], [-9.01, 1.646, 10.015], [-5.846, 7.126, 10.015], [-10.197, 5.756, 10.015], [-9.123, 1.611, 7.109], [-10.309, 5.721, 7.109], [-14.66, 4.351, 7.109], [-4.772, 2.981, 7.109], [-11.496, 9.831, 7.109], [-15.846, 8.461, 7.109], [-5.959, 7.091, 7.109], [-13.473, 0.241, 7.109], [-7.145, 11.201, 7.109], [-2.887, 5.816, 7.033], [-4.073, 9.926, 7.033], [-8.424, 8.556, 7.033], [-12.774, 7.186, 7.033], [-1.7, 1.706, 7.033], [-6.051, 0.336, 7.033], [-13.96, 11.296, 7.033], [-7.237, 4.446, 7.033], [-11.588, 3.076, 7.033]]}}], "notes_on_the_results": {"notes": ["in the first cell, the slab no longer has its crystal's structure, since two of its planes that were built 0.21 Å apart have changed places, and lie 0.25 Å apart", "in the second cell, the slab no longer has its crystal's structure, since two of its planes that were built 0.21 Å apart are now nearly level (0.03 Å apart)"]}, "run_times": ["starting structure from the learned potential PET-MAD, 2 runs (104 to 122 atoms): 45 to 46 s each on 16 vCPUs (AMD EPYC).", "r²SCAN+rVV10 relaxation in our DFT code, 2 runs (104 to 122 atoms): 988 to 2,153 s each on 60 vCPUs (Intel Xeon).", "r²SCAN+rVV10 single point in our DFT code, 2 runs (104 to 122 atoms): 125 to 324 s each on 60 vCPUs (AMD EPYC, Intel Xeon).", "r²SCAN+rVV10 single points on the whole and its two parts in our DFT code, 2 runs (104 to 122 atoms): 258 to 291 s each on 60 vCPUs (AMD EPYC, Intel Xeon)."]}